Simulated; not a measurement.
{"formula": "Cr5Te8", "space_group": "C2/m", "property": "orbital make-up of the electronic states", "method": {"name": "r²SCAN+rVV10, with Löwdin's projections of the states", "program": "our DFT code", "known_error": "In our tests on 61 crystals, our DFT code and VASP agreed within 0.05 eV on a centre and 1 point on a share nine times in ten, but another choice of orbitals often changes a share by 10 to 60% of itself, and typically moves a centre by 0.1 eV, or by 0.3 for an early metal's d and 0.7 for a metal's p."}, "notes": ["Our DFT code projects the states on free atoms' orbitals, made orthogonal by Löwdin's method, and our own script averages over energy, so counts and shares are approximate.", "A shell's centre is the mean energy of the middle 80% of its filled states, over all its element's atoms, and its marks are the means around their 10% and 90% points. Its count includes its share of the bonds, so a formally empty shell has one too.", "Energies are from the Fermi level, and states are counted down to −17 eV. A shell may have gaps between its marks, so its centre is a mean and needn't be a level. Weight in a distant band can pull a mark far out, and the centre too.", "Densities of states are of both spins, and are converged to about 5%, except beside narrow peaks and in dips. Those at the Fermi level are averaged over about 0.1 eV, so beside a steep edge they take in its tail.", "The rest of the states lies in shells that aren't named, such as most elements' outer s, or in no orbital, as between the atoms. Most metals' empty p shells aren't projected on, so their neighbours' counts and shares take in part of that weight.", "These states are calculated without spin–orbit coupling, which would split Te 5p.", "The remaining notes are on the crystal's structure and ground state.", "r²SCAN+rVV10 can give a metal moments that are too large, or that the real one lacks, and can choose the wrong order.", "r²SCAN's large moments on Cr made several metals' volumes over 5% too large in our tests."], "structure": {"cell": {"a": 12.231, "b": 7.882, "c": 9.097, "beta": 131.52}, "sites": [["Cr", "2a", 0, 0, 0], ["Cr", "4h", 0, 0.2655, 0.5], ["Cr", "4i", 0.265, 0, 0.0096], ["Te", "4i", 0.0304, 0, 0.3284], ["Te", "4i", 0.4524, 0, 0.6659], ["Te", "8j", 0.2109, 0.2464, 0.1698]], "relaxed_in": "r²SCAN+rVV10", "starting_structure": "a calculated one from the Materials Project"}, "values": {"filled_shells": {"Cr 3d": {"electrons_per_atom": 4.9, "centre_eV": -2.06, "lower_mark_eV": -4.1, "upper_mark_eV": -0.9}, "Te 5s": {"electrons_per_atom": 1.8, "centre_eV": -11.13, "lower_mark_eV": -12.1, "upper_mark_eV": -8.4}, "Te 5p": {"electrons_per_atom": 4.4, "centre_eV": -2.75, "lower_mark_eV": -4.8, "upper_mark_eV": -0.8}}, "states_at_the_fermi_level_per_eV_per_atom": 0.28, "mean_states_per_eV_per_atom_in_ranges_from_the_fermi_level": {"−1.5 to 0 eV": 0.81, "−0.3 to 0 eV": 0.39, "0 to 0.3 eV": 0.21, "0 to 1.5 eV": 0.28}, "shares_at_the_fermi_level_percent": {"Te 5p": 66, "Cr 3d": 28, "Te 5s": 2, "the rest": 3}, "states_at_the_fermi_level_per_eV_per_atom_of_its_element": {"Cr 3d": 0.21, "Te 5s": 0.011, "Te 5p": 0.31}}, "ground_state": {"method": "r²SCAN+rVV10", "program": "our DFT code", "energy_above_hull_meV_per_atom": 0, "magnetic_order": "ferromagnetic"}, "notes_on_the_results": {"notes": ["Within 1.5 eV of the Fermi level the density of states, per eV and atom and averaged over about 0.1 eV, is highest (1.64) at the lower end of that range. Within 1.5 eV of the Fermi level it is lowest (0.18) at +0.25 eV."]}, "run_times": {"this_property": ["Our DFT code, r²SCAN+rVV10 single point with density of states (13 atoms, 6×6×6 k-mesh, 11×11×11 k-mesh for the density of states, spin-polarised): 5.0 min on 16 vCPUs (Intel Xeon)."]}}